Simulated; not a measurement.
{"formula": "FeSc2NpO8", "space_group": "Cmmm", "property": "Mössbauer parameters", "of": {"nucleus": "237Np"}, "method": {"name": "r²SCAN", "program": "dft", "known_error": "In our tests its isomer shifts missed 6 measured ones by 6 mm/s on average, of a range of 92."}, "notes": ["The parameters are for atoms at rest. They are calculated with harder PAW data than usual. Velocities are for the γ ray of 59.54 keV. They are calculated without the U, on the structure and in the magnetic order that r²SCAN+U gave. The coupling is eQVzz, for the ground level's tabulated quadrupole moment Q of +3886 mb (Stone, IAEA, INDC(NDS)-0833, 2021).", "The isomer shift is against NpAl₂, from the density at the nucleus by a straight line that is fitted to the measured shifts of 6 sites. So few sites, of which only one is in a metal, make the known error itself unsure. The one of Np(VI) was missed by 16 mm/s when it was left out of the fit. We haven't compared this nucleus's calculated couplings with measured ones.", "Spin–orbit coupling is left out, which can move the gradients at and beside Np. In our tests it moved some heavy elements' by next to nothing, and Bi's in Bi₂Se₃ by over half.", "The gradients are those of the magnetic state, whose order, uneven filling of the orbitals or slight distortion can give a site a gradient or an asymmetry that the structure's symmetry forbids.", "The remaining notes are on the crystal's structure and ground state.", "In our tests on oxides, the gap in r²SCAN with a U missed measured ones by 0.5 eV on average, and was about as often too wide as too narrow.", "With spin–orbit coupling a gap in r²SCAN+U is usually too narrow, so it needn't be nearer the real one than the gap without.", "r²SCAN+U can choose the wrong magnetic order, or give one to a crystal that really has none."], "structure": {"cell": {"a": 6.608, "b": 6.871, "c": 6.443}, "sites": [["Fe", "2a", 0, 0, 0], ["Sc", "4l", 0, 0.5, 0.2316], ["Np", "2d", 0, 0, 0.5], ["O", "4g", 0.2947, 0, 0], ["O", "4h", 0.2997, 0, 0.5], ["O", "8n", 0, 0.1889, 0.2581]], "relaxed_in": "r²SCAN+U (U = 2.5 eV on Fe and 1 eV on Np)", "starting_structure": "a calculated one from the Alexandria database"}, "values": {"sites": {"Np": {"isomer_shift_mm_per_s": -82, "quadrupole_coupling_mm_per_s": null}}}, "ground_state": {"method": "r²SCAN+U", "program": "dft", "energy_above_hull_meV_per_atom": 110, "magnetic_order": "antiferromagnetic"}, "notes_on_the_results": {"notes": ["At Np the calculation gives a quadrupole coupling eQVzz of +78.28 mm/s, from Vzz = +40.0 along b and η = 0.92, with Vzz in 10²¹ V/m².", "No quadrupole coupling is given as a value, since the f shell may be partly filled, and this calculation can't be relied on for which of its orbitals are filled.", "No hyperfine field is given, since at Np it usually comes mostly from the 5f electrons' orbital moment, which needs spin–orbit coupling."]}, "run_times": {"this_property": ["r²SCAN single point (24 atoms, 36 k-points, spin-polarised): 39 s on 4 vCPUs (Intel Xeon).", "r²SCAN single point (24 atoms, 140 k-points, spin-polarised): 27 s on 16 vCPUs (Intel Xeon).", "r²SCAN single point with electric field gradients (24 atoms, 140 k-points, spin-polarised, 800 eV cutoff): 2.3 min on 16 vCPUs (Intel Xeon).", "Together these used 46 vCPU-minutes."]}}